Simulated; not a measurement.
{"formula": "KYGeS4", "space_group": "P2_1", "property": "large polarons", "method": {"name": "r²SCAN+rVV10, by Fröhlich's model and Feynman's solution of it, from the band masses, the Born charges and the vibrations at Γ, with the response to a field in r²SCAN", "program": "dft", "known_error": "In our tests on six simple semiconductors and halides, the electrons' coupling lay within 20% of the value that follows from measurements in five (listed by Devreese, arXiv:cond-mat/0004497) and was half of it in CuCl (whose measured phonon we took from memory), and holes, edges of d or f bands and compounds of Pb, Bi or Po weren't tested."}, "notes": ["Masses are in electron masses, at the polar phonons' energy from each band edge, and α is the Fröhlich coupling. The model leaves out short-range forces, which can trap a carrier whatever its α.", "Here k is in the reciprocal vectors of the cell that is given.", "The remaining notes are on the crystal's structure and ground state.", "The gap in r²SCAN+rVV10 is typically 20 to 30% too narrow, by our tests."], "values": {"electron_frohlich_coupling": 3.25, "electron_polaron_binding_meV": 102, "electron_polaron_mass_m_e": 3.6, "hole_frohlich_coupling": 2.73, "hole_polaron_binding_meV": 86, "hole_polaron_mass_m_e": 2.0, "mean_longitudinal_polar_phonon_meV": 30}, "structure": {"cell": {"a": 6.462, "b": 6.639, "c": 8.515, "beta": 107.81}, "sites": [["K", "2a", 0.2393, 0, 0.4375], ["Y", "2a", 0.2698, 0.0158, 0.9476], ["Ge", "2a", 0.2782, 0.4812, 0.1777], ["S", "2a", 0.0667, 0.4173, 0.9247], ["S", "2a", 0.0764, 0.4787, 0.3411], ["S", "2a", 0.4717, 0.7417, 0.7773], ["S", "2a", 0.4859, 0.752, 0.2057]], "relaxed_in": "r²SCAN+rVV10", "starting_structure": "a calculated one from the Materials Project"}, "ground_state": {"method": "r²SCAN+rVV10", "program": "dft", "energy_above_hull_meV_per_atom": 0, "magnetic_order": "none"}, "notes_on_the_results": {"notes": ["ε∞ is 4.54 and ε₀ is 9.38, and 1/ε∞ − 1/ε₀, as a mean over directions, is 0.112. The longitudinal polar modes that screen most lie between 15 and 54 meV. One mean stands for them only roughly.", "Electrons, at the zone-boundary point k = (0.5, 0, 0): the conductivity mass is 1.1, and α uses ⟨√m⟩² = 1.8. Summed over the polar modes, α is 3.25, and with a mean phonon of 30 meV the length √(ħ/2mω) is 8.4 Å. The polaron is bound by 102 meV, and its mass is 3.6. With the band's anisotropy, the coupling adds to the polaron's mass, to first order, as α = 4.95 would in a round band. By direction and band, the masses run from about 0.51 to 50 or more, so one mass stands for them only roughly. The band is no ellipsoid, and by a rough estimate its warping could change the polaron's mass by a tenth to a fifth. Another valley at the zone-boundary point k = (0, 0, 0.5), 0.06 eV further from the gap, is left out.", "Holes, at Γ: the conductivity mass is 0.79, and α uses ⟨√m⟩² = 1.3. Summed over the polar modes, α is 2.73, and with a mean phonon of 30 meV the length √(ħ/2mω) is 9.9 Å. The polaron is bound by 86.4 meV, and its mass is 2.0. With the band's anisotropy, the coupling adds to the polaron's mass, to first order, as α = 4.51 would in a round band. By direction and band, the masses run from about 0.26 to 7.5 or more, so one mass stands for them only roughly. The band is no ellipsoid, and by a rough estimate its warping could change the polaron's mass by a tenth to a fifth.", "Each band within 0.12 eV of an edge is calculated out to 0.4 Å⁻¹ from it, and interpolated smoothly between the calculated directions. The conductivity mass is from the carriers' mean squared speed in those bands, by Boltzmann's weights. Their kT is set to two fifths of the phonons' energy, so that a parabolic band's current would be carried at that energy.", "For the coupling and the range of masses, a band is taken as a parabola in each direction, which understates α and the polaron's mass where it flattens further out. Where it doesn't reach the phonons' energy, the parabola is fitted where it comes nearest to that, and is rough. In the coupling, a split-off band counts by its Boltzmann factor at 300 K, or is left out if it's over 0.04 eV away and flat in some direction. A polaron's mass is the conductivity mass times the factor that Feynman's whole solution gives for the ellipsoid that best fits its band."]}, "run_times": {"this_property": ["r²SCAN+rVV10 finite-difference Γ-point phonons with their ground state (14 atoms, 48 k-points): 2.2 min on 16 vCPUs (AMD EPYC).", "r²SCAN DFPT permittivity and Born charges with their ground state (14 atoms, 48 k-points, further k-points of its own for the field's response): 24 s on 16 vCPUs (AMD EPYC).", "r²SCAN+rVV10 single point with band energies, 2 runs (14 atoms, 30 k-points, bands at 105 k-points): 17 to 18 s each on 16 vCPUs (AMD EPYC).", "r²SCAN+rVV10 single point with band energies, 3 runs (14 atoms, 30 k-points, bands at 15 k-points): 20 to 21 s each on 4 vCPUs (AMD EPYC), summing to 62 s.", "r²SCAN+rVV10 single point with band energies, 4 runs (14 atoms, 30 k-points, bands at 10 k-points): 28 to 34 s each on 4 vCPUs (Intel Xeon), summing to 2.0 min.", "r²SCAN+rVV10 single point with band energies (14 atoms, 30 k-points, bands at 338 k-points): 31 s on 16 vCPUs (Intel Xeon).", "Together these used 72 vCPU-minutes."]}}